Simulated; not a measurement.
{"formula": "ZnAs2", "space_group": "P2_1/c", "property": "relaxed structure and ground state", "method": {"name": "AM05", "program": "VASP 6.6.1", "in_general": "The crystal is relaxed with density functional theory in VASP, a plane-wave PAW code, using AM05, a GGA functional, with spin. DFT starts from a learned potential's guess (PET-MAD or PET-OMat) where that lies near the starting structure, and from the starting structure too where the guess goes far. A few collinear magnetic orders are tried wherever a moment survives, and the relaxation keeps the starting symmetry unless such an order lowers it. All this is at 0 K, for perfectly ordered crystals, without zero-point energy, spin–orbit coupling, a Hubbard U or long-range dispersion forces. VASP gives the energies, forces and stresses, and our own optimiser moves the atoms and the cell, with the stress corrected for the finite cutoff."}, "structure": {"cell": {"a": 9.225, "b": 7.681, "c": 8.021, "beta": 102.57}, "sites": [["Zn", "4e", 0.0819, 0.2492, 0.3945], ["Zn", "4e", 0.3879, 0.5991, 0.2231], ["As", "4e", 0.0658, 0.7434, 0.8923], ["As", "4e", 0.2373, 0.5132, 0.4328], ["As", "4e", 0.2439, 0.508, 0.9364], ["As", "4e", 0.3857, 0.5778, 0.7193]], "relaxed_in": "AM05", "starting_structure": "a measured one from the Crystallography Open Database", "before_relaxation": {"space_group": "P2_1/c", "cell": {"a": 9.287, "b": 7.691, "c": 8.01, "beta": 102.28}, "sites": [["Zn", "4e", 0.0809, 0.2479, 0.3957], ["Zn", "4e", 0.3925, 0.5963, 0.2207], ["As", "4e", 0.0691, 0.7468, 0.8919], ["As", "4e", 0.2401, 0.513, 0.4345], ["As", "4e", 0.2414, 0.5082, 0.9368], ["As", "4e", 0.3803, 0.5776, 0.7226]]}}, "values": {"volume_Å3_per_atom": 23.12, "density_g_per_cm3": 5.15, "formation_energy_eV_per_atom": -0.124, "band_gap_eV": 0.3, "least_direct_gap_eV": 0.3, "magnetic_order": "none"}, "measured": ["Measured at an unlisted temperature: a = 9.287 Å, b = 7.691 Å, c = 8.010 Å and β = 102.28° (Fleet, Acta Crystallographica B 30, 122, 1974; COD 2106677). The relaxed volume is 0.8% smaller. In the measured cell, the relaxed fractional coordinates put every atom within 0.07 Å of its measured place."], "notes_on_the_results": {"notes": ["Relaxed ZnAs₂: space group P2_1/c, 24 atoms in the primitive cell, 23.12 Å³ per atom, 5.15 g/cm³", "Neighbours: Zn1 has 4 As (2 at 2.41 and 2 at 2.46 Å) [ZnAs₄ tetrahedron]. Zn2 has 4 As (1 at 2.45, 1 at 2.48 and 2 at 2.49 Å) [ZnAs₄ tetrahedron, angles 106 to 124°]. As1 has 2 Zn at 2.41 Å and 2 As at 2.42 and 2.43 Å. As2 has 2 As at 2.43 and 2.46 Å and 2 Zn at 2.46 and 2.49 Å. As3 has 2 As at 2.42 and 2.45 Å and 2 Zn at 2.46 and 2.49 Å. As4 has 2 Zn at 2.45 and 2.48 Å and 2 As at 2.45 and 2.46 Å.", "Formation energy: −0.124 eV per atom, from hcp Zn (space group P6_3/mmc) and grey As (space group R-3m).", "Magnetism: no moments survive from a start with parallel spins.", "Band gap (AM05): 0.30 eV, direct, at Γ."]}, "run_times": {"this_calculation": ["The learned potential PET-MAD, first guess at the structure, which DFT may not use (24 atoms): 23 s on 4 vCPUs (AMD EPYC).", "VASP, AM05 single point, 3 runs (24 atoms): from 1.9 min (12 k-points, spin-polarised, light settings) to 4.6 min (48 k-points) on 32 vCPUs (AMD EPYC), summing to 10 min.", "The learned potential PET-OMat, finite-difference Hessian to precondition DFT's relaxation (24 atoms): 9 s on 4 vCPUs (AMD EPYC).", "VASP, AM05 relaxation (24 atoms, 3×3×3 k-mesh, 3 steps): 6.4 min on 32 vCPUs (AMD EPYC).", "VASP, AM05 single point with band energies (24 atoms, 40 k-points, bands at 104 k-points): 14 min on 32 vCPUs (AMD EPYC).", "Together these used 17 vCPU-hours."]}}